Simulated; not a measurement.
{"formula": "LaIr2SnP", "space_group": "P4/nmm", "property": "relaxed structure and formation energy", "method": {"name": "r²SCAN", "program": "our DFT code", "known_error": "On compounds other than oxides and halides in our tests, it missed measured formation enthalpies by 0.06 eV per atom and volumes by 1.6% on average. Its competing phases and elements may have used any of our builds. Put on one zero, their energies agreed within 0.13 meV per atom in nine of ten, but about one magnetic run in fifty ended in another state."}, "notes": ["A learned potential took the relaxation's first steps, and DFT finished it. No distortion of lower symmetry was looked for, except any that an order of spins or orbitals brings, so the crystal may be unstable against one.", "The values with spin–orbit coupling rest on a further run, with no atom moved. All the others leave it out. In our tests on six compounds, our DFT code and VASP differed by 0.01 eV per atom on average in the coupling's effect on the formation energy.", "The hull is built from a list of measured and predicted phases of these elements, in the same method. Most of those were relaxed by a learned potential and then loosely by DFT, which in a few left the potential's cell as it was.", "In our tests the cohesive energies of 22 transition metals missed by 0.4 eV per atom on average, and a compound carries its elements' errors in proportion.", "The states at the Fermi level are averaged over about 0.1 eV.", "A label such as Ir1 counts that element's sites, in the structure's order.", "Our list of phases has no other structure of this formula, so none was compared.", "r²SCAN puts grey tin, the reference for Sn, about 0.1 eV per atom too far below white tin, the metal (against the real difference in Mehl et al., arXiv:2010.07168). So a metal's formation energy can be about 0.1 eV too high for each Sn atom, as our fit to measured intermetallics also finds, with a wide scatter. That changes its energy above the hull only where elemental Sn is a competing phase."], "values": {"formation_energy_eV_per_atom": -0.933, "energy_above_hull_meV_per_atom": 8, "cohesive_energy_eV_per_atom": 5.9, "band_gap_eV": 0.0, "states_at_fermi_level_per_eV_per_atom": 0.33, "unenhanced_sommerfeld_coefficient_mJ_per_K2_per_mol_of_atoms": 0.77, "density_g_per_cm3": 11.37, "volume_Å3_per_atom": 19.67, "magnetic_order": "none", "formation_energy_with_spin_orbit_eV_per_atom": -0.922, "band_gap_with_spin_orbit_eV": 0.0, "states_at_fermi_level_with_spin_orbit_per_eV_per_atom": 0.33, "dimensions_of_bonding": 3, "is_polar": false, "nearest_neighbours_Å": {"Ir–P": 2.4, "Ir–Sn": 2.63, "La–P": 3.17}, "neighbours": {"La": "4 P at 3.17 Å, 9 Ir (1 at 3.23, 4 at 3.39 and 4 at 3.55 Å) and 4 Sn at 3.39 Å", "Ir1": "4 Sn at 2.63 Å, 4 Ir at 3.11 Å and 4 La at 3.55 Å", "Ir2": "4 P at 2.40 Å, 1 Sn at 2.69 Å and 5 La (1 at 3.23 and 4 at 3.39 Å)", "Sn": "5 Ir (4 at 2.63 and 1 at 2.69 Å) and 4 La at 3.39 Å", "P": "4 Ir at 2.40 Å and 4 La at 3.17 Å [PIr₄La₄ triangular dodecahedron]"}, "lowest_mixture_of_other_formulas": [{"formula": "LaIr2Sn4", "space_group": "Pnma", "share_of_atoms": 0.35, "formation_energy_eV_per_atom": -0.604, "structure_is_by_analogy": true}, {"formula": "LaIr2P", "space_group": "P6_222", "share_of_atoms": 0.333, "formation_energy_eV_per_atom": -1.095, "structure_is_from": "our own calculations"}, {"formula": "La4Ir8P7", "space_group": "P2_1/m", "share_of_atoms": 0.317, "formation_energy_eV_per_atom": -1.154, "structure_is_by_analogy": true}], "energy_above_that_mixture_meV_per_atom": 8}, "structure": {"origin_choice": 2, "cell": {"a": 4.403, "c": 10.144}, "sites": [["La", "2c", 0.25, 0.25, 0.275], ["Ir", "2a", 0.75, 0.25, 0], ["Ir", "2c", 0.25, 0.25, 0.593], ["Sn", "2c", 0.25, 0.25, 0.8584], ["P", "2b", 0.75, 0.25, 0.5]], "relaxed_in": "r²SCAN", "before_relaxation": {"source": "a calculated one from the Open Quantum Materials Database", "space_group": "P4/nmm", "origin_choice": 2, "cell": {"a": 4.416, "c": 10.208}, "sites": [["La", "2c", 0.25, 0.25, 0.2753], ["Ir", "2a", 0.75, 0.25, 0], ["Ir", "2c", 0.25, 0.25, 0.5932], ["Sn", "2c", 0.25, 0.25, 0.857], ["P", "2b", 0.75, 0.25, 0.5]]}}, "notes_on_the_results": {"notes": ["Through its 4 P, La shares a face with 1 Ir, edges with 4 La and 4 Ir, and corners with 4 La (La–P–La 88°) and 4 Ir. Through its 4 P, Ir2 shares a face with 1 La, edges with 4 La and 4 Ir, and corners with 4 La and 4 Ir (Ir–P–Ir 134°). That count leaves out Sn.", "The formation energy is relative to double hcp La, fcc Ir, grey Sn and black P (measured enthalpies usually start from red P or else from white P, which lies higher).", "No lower state came from starting with parallel spins."]}, "run_times": {"relaxation_and_ground_state": ["The learned potential PET-MAD, first guess at the structure, which DFT may not use (10 atoms): 11 s on 4 vCPUs (AMD EPYC).", "Our DFT code, r²SCAN single point, 5 runs (10 atoms): from 12 s (192 k-points, light settings) to 19 s (432 k-points) on 4 vCPUs (AMD EPYC), summing to 79 s.", "Our DFT code, r²SCAN relaxation (10 atoms, 196 k-points, 6 steps): 22 s on 4 vCPUs (AMD EPYC).", "Our DFT code, r²SCAN relaxation (10 atoms, 432 k-points, 5 steps): 14 s on 16 vCPUs (AMD EPYC).", "Our DFT code, r²SCAN single point with band energies (10 atoms, 256 k-points, bands at 115 k-points): 11 s on 16 vCPUs (AMD EPYC).", "Our DFT code, r²SCAN single point with density of states (10 atoms, 147 k-points, 1,176-point k-mesh for the density of states): 8 s on 16 vCPUs (AMD EPYC).", "Our DFT code, r²SCAN+SOC single point with density of states (10 atoms, 147 k-points, 1,176-point k-mesh for the density of states): 25 s on 16 vCPUs (AMD EPYC).", "Together these used 23 vCPU-minutes."]}}